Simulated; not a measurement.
{"formula": "Mg2GeS4", "space_group": "Pnma", "property": "point defect", "of": {"defect": "S vacancy", "site": ["S", "8d", 0.167, 0.5179, 0.2492]}, "method": {"name": "r²SCAN supercell at one k-point, searched from several starting structures in PBEsol, corrected for its size, and set against HSE06's band edges", "program": "VASP 6.6.1, with our DFT code for the band edges and the permittivity, and pydefect 0.10.1 for the correction", "known_error": "Seven anion vacancies' levels were 0.6 eV from measured ones on average; formation energies were 0.5 eV off for Schottky and Frenkel pairs, nearly all in halides, and a like calculation of neutral oxygen vacancies was 0.8 eV off."}, "notes": ["Charges from +2 to 0 were calculated, in a supercell of 56 atoms whose images lie 9.6 Å apart. There, at one mean-value k-point, away from Γ, VASP relaxed nine defect structures with PBEsol, and then, with r²SCAN, the best at each charge that the defect held. A relaxation stops, often at its first step in the second functional, once it is predicted to gain under 4 meV more in the first or 8 meV in the second, and that gain is counted. One that runs out of steps may have up to 50 meV left. The size correction (after Kumagai and Oba) uses a static permittivity of 8.8 to 10.0 by axis. Of three sites it is on the one that is lowest at a charge of +2, by 0.13 and 0.37 eV in PBEsol. Its other charges were started only there, and on another site its levels may differ.", "The remaining notes are on the crystal's structure and ground state.", "The gap in r²SCAN is typically 20 to 30% too narrow, by our tests."], "caution": "Some of these results are doubtful; see the notes after them.", "structure": {"cell": {"a": 12.83, "b": 7.463, "c": 6.024}, "sites": [["Mg", "4a", 0, 0, 0], ["Mg", "4c", 0.2307, 0.25, 0.4957], ["Ge", "4c", 0.4107, 0.25, 0.913], ["S", "4c", 0.0685, 0.25, 0.744], ["S", "4c", 0.4075, 0.25, 0.2763], ["S", "8d", 0.167, 0.5179, 0.2492]], "relaxed_in": "r²SCAN", "starting_structure": "a calculated one from the Materials Project"}, "values": {"host_band_gap_eV": 3.5, "stable_charges": [2, 1, 0], "further_charges_may_be_stable": true, "transition_levels": [{"charges": "+2/+1", "above_valence_band_eV": 1.08, "below_conduction_band_eV": 2.42}, {"charges": "+1/0", "above_valence_band_eV": 1.21, "below_conduction_band_eV": 2.29}], "formation_energy_with_fermi_level_at_valence_band_top_eV": {"+2": -0.8, "+1": 0.28, "0": 1.49}, "formation_energy_with_fermi_level_in_mid_gap_eV": 1.49, "growth_for_these_energies": {"favours_the_defect": "most", "chemical_potentials_from_elements_at_0_K_eV": {"S": -0.73}, "in_equilibrium_with": ["elemental Ge", "solid MgS from the Materials Project"]}, "opposite_growth": {"chemical_potentials_from_elements_at_0_K_eV": {"S": 0.0}, "in_equilibrium_with": ["elemental S"], "adds_to_formation_energy_eV": 0.73}, "unpaired_electrons": {"+2": 0, "+1": 1, "0": 0}, "capture_of_a_carrier": {"charge_before": 1, "captures": "electron", "zero_phonon_line_eV": 2.29, "relaxation_energy_eV": 1.07, "mean_phonon_energy_meV": 33, "huang_rhys_factor": 32.4, "classical_barrier_to_nonradiative_capture_eV": 0.35, "emission_peak_if_radiative_eV": 1.22, "emission_width_at_300_K_eV": 0.59}}, "ground_state": {"method": "r²SCAN", "program": "our DFT code", "energy_above_hull_meV_per_atom": 0, "magnetic_order": "none"}, "notes_on_the_results": {"notes": ["Aligned by the mean electrostatic potential, HSE06's valence-band top lies 0.46 eV below r²SCAN's, and its conduction-band bottom 0.24 eV above r²SCAN's, whose gap is 2.80 eV with the supercell's settings. Unless it is said below, a deep level stays put while those edges move, so its depth changes by that edge's shift.", "At a charge of +2, its nearest Ge (at first 2.23 Å away) moves about 0.65 Å outwards, and its 3 nearest Mg (at first 2.62 to 2.66 Å away) move about 0.3 Å outwards. At a charge of +1, with one unpaired electron and 44% of the atoms' spin on one Ge, its nearest Ge (at first 2.23 Å away) moves about 0.05 Å inwards, and its 3 nearest Mg (at first 2.62 to 2.66 Å away) move about 0.3 Å outwards. At a charge of 0, its nearest Ge (at first 2.23 Å away) moves about 0.45 Å inwards, and its 3 nearest Mg (at first 2.62 to 2.66 Å away) move about 0.25 Å outwards.", "At a charge of +1 the defect can capture an electron from the conduction-band bottom, which frees 2.29 eV. The atoms then move, by 4.1 amu^½ Å in mass-weighted distance, and give 1.07 eV to phonons, so the emission peaks at 1.22 eV. Of that relaxation, 0.17 eV is the correction for the cell's size, mostly for the ions' polarisation beyond it. The motion and its forces are only those within the cell. By the forces that set off that motion, the phonons' mean energy is 33 meV, and so the Huang–Rhys factor is 32. That makes the band 0.44 eV wide at half its height in the cold, and 0.59 eV at 300 K. The two states' parabolas cross 0.35 eV up, which is the classical barrier to capture without light. Any error in HSE06's gap passes into these energies. Stiff modes rule the phonons' mean energy, so the Huang–Rhys factor is a lower bound. The electron is taken from its band's edge, though by this method it first traps itself in this crystal, by perhaps 0.16 eV, which would lower the zero-phonon line by as much. In our tests in GaN, this method's emission peaks were 0.15 to 0.9 eV too low.", "No run was made at a negative charge, since the search stops where PBEsol shows no level of the defect's own for more electrons, so such a state isn't ruled out.", "A separate search, for the crystal's doping limits, found this defect lower, with a formation energy at the valence-band top of 7.77 eV at a charge of −2 and 11.56 eV at −3, though perhaps on another site. So a stable charge or a level may be missing or wrong here.", "With the Fermi level less than 0.40 eV above the valence-band top its energy is below zero, so it would form until it had pushed the Fermi level back.", "The charge +1 is stable by only 0.07 eV, which is within this method's error, so it may not be stable at all. HSE06 often makes so wide a gap too narrow, by a few tenths of an eV or, in the widest, by over 2 eV, so levels may lie further from one edge or both than is given, and one just inside the true gap may be missed. The edges' error also passes into the formation energies of charged states, and of those with a shallow or localised carrier."]}, "run_times": {"this_property": ["Our DFT code, r²SCAN single point (28 atoms, 18 k-points): 12 s on 4 vCPUs (AMD EPYC).", "Our DFT code, HSE06 single point with band energies (28 atoms, 18 k-points, bands at 1 k-point): 98 s on 32 vCPUs (AMD EPYC).", "Our DFT code, r²SCAN single point with band energies (28 atoms, 32 k-points, bands at 4 k-points): 22 s on 4 vCPUs (AMD EPYC).", "Our DFT code, r²SCAN DFPT Γ-point phonons, permittivity and Born charges with their ground state (28 atoms, 36 k-points, further k-points of its own for the field's response): 2.9 min on 16 vCPUs (AMD EPYC).", "pydefect, finite-size charge corrections, 9 runs: 2 s each on 4 vCPUs, summing to 18 s.", "Its runs, timed or not, include those on the perfect crystal, and any on an element, but not those behind its hull of competing phases."]}}